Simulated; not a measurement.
{"formula": "Au8In2Al3", "space_group": "Cmmm", "property": "plasma frequency and Fermi velocity", "method": {"name": "r²SCAN", "program": "The DFT code and BoltzTraP2 26.3.1", "known_error": "In our tests on 28 metals, its plasma frequencies missed the measured ones by 13% in the median and were mostly too high, most of all in the magnets Fe and FeSn, at 1.7 and 2.6 times the measured."}, "notes": ["BoltzTraP2 interpolated the bands from 2556 irreducible k-points. The sums over the Fermi surface are at 300 K, without spin–orbit coupling. The plasma frequency is Drude's, unscreened. All electrons are taken to have one mean free path λ, which isn't calculated. Correlations that make electrons heavier are left out."], "structure": {"cell": {"a": 8.36, "b": 14.053, "c": 4.291}, "sites": [["Au", "4i", 0, 0.1165, 0], ["Au", "4i", 0, 0.386, 0], ["Au", "8q", 0.2399, 0.1093, 0.5], ["In", "4j", 0, 0.2515, 0.5], ["Al", "2c", 0.5, 0, 0.5], ["Al", "4g", 0.2392, 0, 0]], "relaxed_in": "r²SCAN", "starting_structure": "a calculated one from the Alexandria database"}, "values": {"plasma_frequency_eV": 6.23, "rms_fermi_velocity_1e5_m_per_s": 9.88, "resistivity_times_mean_free_path_1e-16_ohm_m2": 13.4, "lowest_plasma_frequency_eV": 5.74, "highest_plasma_frequency_eV": 6.84, "resistivity_times_mean_free_path_along_best_axis_1e-16_ohm_m2": 11.3, "resistivity_times_mean_free_path_along_worst_axis_1e-16_ohm_m2": 15.3}, "ground_state": {"method": "r²SCAN", "program": "dft", "energy_above_hull_meV_per_atom": 71, "magnetic_order": "none"}, "notes_on_the_results": {"notes": ["The plasma frequency is 6.84 eV along c, 6.04 along b and 5.74 along a, with a root mean square of 6.23. On their own k-mesh, these sums have 0.29 states per eV and atom at the Fermi level.", "The resistivity times λ is 11.3 × 10⁻¹⁶ Ω m² along c, 14.5 along b and 15.3 along a, with a harmonic mean of 13.4."]}, "run_times": {"this_property": ["r²SCAN single point with band energies, 12 runs (13 atoms, 180 k-points): from 7 s (bands at 63 k-points) to 54 s (bands at 852 k-points) on 16 vCPUs, summing to 5.8 min.", "BoltzTraP2, band interpolation and Boltzmann transport, 5 runs (13 atoms): from 15 s (6 bands, 63 irreducible k-points) to 63 s (7 bands, 2,556 irreducible k-points) on 4 vCPUs (AMD EPYC), summing to 2.5 min.", "Together these used 1.7 vCPU-hours."]}}